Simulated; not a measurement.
{"formula": "YGaF6", "space_group": "Fm-3m", "property": "refractive index and optical absorption", "method": {"name": "r²SCAN by independent particles, moved to HSE06's gap, without excitons, local fields, phonons or spin–orbit coupling", "program": "dft", "known_error": "In our tests on 54 crystals with direct gaps over 1.2 eV, it missed the refractive index measured below the gap by 3% on average, while Abbe numbers were about a quarter too high, and absorption near the edge was often only half the measured."}, "notes": ["The onsets rest on HSE06's gap, which is too narrow in such halides, and leave out excitons, which lower a real edge and so take back part of that error. In our tests on five, that gap lay from 1.5 eV under the measured edge of absorption to 0.3 above it.", "The remaining notes are on the crystal's structure and ground state.", "The gap of a halide in r²SCAN is typically 25 to 35% too narrow, by our tests."], "values": {"refractive_index_at_long_wavelengths": 1.38, "electronic_permittivity": 1.91, "refractive_index_at_589_nm": 1.39, "abbe_number": 97, "onset_of_direct_absorption_at_1_per_μm_eV": 9.66, "onset_above_band_gap_eV": 0.63, "onset_of_direct_absorption_at_10_per_μm_eV": 10.02, "direct_absorption_at_589_nm_per_μm": 0, "efficiency_of_an_ideal_solar_cell_0.5_μm_thick_by_direct_absorption_percent": 0.0}, "structure": {"cell": {"a": 8.111}, "sites": [["Y", "4a", 0, 0, 0], ["Ga", "4b", 0.5, 0.5, 0.5], ["F", "24e", 0.2675, 0, 0]], "relaxed_in": "r²SCAN", "starting_structure": "a calculated one from the Alexandria database"}, "ground_state": {"method": "r²SCAN", "program": "dft", "energy_above_hull_meV_per_atom": 43, "magnetic_order": "none"}, "notes_on_the_results": {"notes": ["Every transition is moved up by 1.42 eV, which makes the least direct gap 9.03 eV, as in HSE06. That is also its band gap.", "The transition across r²SCAN's least direct gap, at Γ, is forbidden or nearly so: its Kane energy 2|p|²/m is under 0.01 eV. The first transition at that point whose mean Kane energy is 1 eV or more lies 0.63 eV higher.", "Direct absorption that is under 1 per μm, but can still matter in a thick piece, begins at the least direct gap of 9.03 eV.", "Up to 16 eV, the mean ε₂, smoothed, has peaks of 3.5 at 11.3 eV, 1.1 at 12.2 eV, 1.6 at 13.0 eV and 1.8 at 14.2 eV."]}, "run_times": {"this_property": ["HSE06 single point (8 atoms, 4×4×4 k-mesh): 7 s on 16 vCPUs (AMD EPYC).", "r²SCAN single point with independent-particle optics, 2 runs (8 atoms, 5×5×5 k-mesh): 5 s (1 k-point for the optics, 28 empty bands) and 21 s (39 empty bands) on 4 vCPUs (AMD EPYC).", "Together these used 3.6 vCPU-minutes."]}}